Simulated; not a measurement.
{"formula": "Cs2AmCl6", "space_group": "I4/mmm", "property": "orbital make-up of the electronic states", "method": {"name": "r²SCAN+rVV10, with Löwdin's projections of the states", "program": "our DFT code", "known_error": "In our tests on 61 crystals, our DFT code and VASP agreed within 0.05 eV on a centre and 1 point on a share nine times in ten, but another choice of orbitals often changes a share by 10 to 60% of itself, and typically moves a centre by 0.1 eV, or by 0.3 for an early metal's d and 0.7 for a metal's p."}, "notes": ["Our DFT code projects the states on free atoms' orbitals, made orthogonal by Löwdin's method, and our own script averages over energy, so counts and shares are approximate.", "A shell's centre is the mean energy of the middle 80% of its filled states, over all its element's atoms, and its marks are the means around their 10% and 90% points. Its count includes its share of the bonds, so a formally empty shell has one too.", "Energies are from the valence-band top, and states are counted down to −12 eV, or −17 for Cs 5p, Am 6d and Cl 3p. A shell may have gaps between its marks, so its centre is a mean and needn't be a level. Weight in a distant band can pull a mark far out, and the centre too.", "In reality the 5f states of Am are much changed by spin–orbit coupling and by correlation, which are left out, so their figures are only a rough guide.", "The shares of the highest filled and the lowest empty state are means over any states that are degenerate with them. Those within 0.3 eV can differ, since a flatter band nearby can outweigh that state.", "The rest of the states lies in shells that aren't named, such as most elements' outer s, or in no orbital, as between the atoms. Most metals' empty p shells aren't projected on, so their neighbours' counts and shares take in part of that weight.", "The empty d shell of Cs isn't projected on, so the other atoms' shares take in part of that weight.", "The d shell of Am is wide enough to take in part of the neighbours' states, so its weight in the filled states can be too high.", "These states are calculated without spin–orbit coupling, which would split Cs 5p.", "The remaining notes are on the crystal's structure and ground state.", "Nearly all the compounds of Am from which the hull is built are copies of like elements' compounds, so a missing competing phase is likelier than usual.", "A partly filled 5f shell has several states in r²SCAN, and a calculation can end in one that is up to 0.1 eV per atom above the lowest, with another gap and another ranking of the magnetic orders. An order of the 5f electrons can distort a crystal far more here than it really does: in our tests it strained a cubic one by 3.5%. In our tests against measurement, r²SCAN bound trivalent americium too weakly, by about 0.8 eV for each Am atom, and tetravalent by 0.4. So it can make americium divalent where it really isn't.", "r²SCAN puts the filled 5f levels of americium too high and the empty ones too low, so the real gap may be much wider than r²SCAN's, as it was by 1.5 to 2 eV in our tests of three dioxides.", "r²SCAN+rVV10 can choose the wrong magnetic order, or give one to a crystal that really has none."], "caution": "The crystal's structure or ground state is in some doubt; see the notes after the results.", "structure": {"cell": {"a": 7.316, "c": 10.645}, "sites": [["Cs", "4d", 0, 0.5, 0.25], ["Am", "2a", 0, 0, 0], ["Cl", "4e", 0, 0, 0.2475], ["Cl", "8h", 0.2485, 0.2485, 0]], "relaxed_in": "r²SCAN+rVV10", "starting_structure": "a guess, made by putting other elements into another crystal's structure, with its cell estimated from like compounds, by learned potentials and a fit to DFT's volumes"}, "values": {"filled_shells": {"Cs 5p": {"electrons_per_atom": 6.0, "centre_eV": -6.56, "lower_mark_eV": -6.7, "upper_mark_eV": -6.3}, "Am 6d": {"electrons_per_atom": 2.2, "centre_eV": null, "lower_mark_eV": null, "upper_mark_eV": -2.2}, "Am 5f": {"electrons_per_atom": 6.0, "centre_eV": -1.4, "lower_mark_eV": -2.3, "upper_mark_eV": -0.5}, "Cl 3p": {"electrons_per_atom": 5.4, "centre_eV": -1.9, "lower_mark_eV": -2.9, "upper_mark_eV": -1.0}}, "shares_within_0.3_eV_of_the_valence_band_top_percent": {"Cl 3p": 59, "Am 5f": 38, "the rest": 2}, "shares_within_0.3_eV_of_the_conduction_band_bottom_percent": {"Am 5f": 65, "Cl 3p": 33, "the rest": 2}, "shares_of_the_highest_filled_state_percent": {"Cl 3p": 67, "Am 5f": 32, "the rest": 2}, "shares_of_the_lowest_empty_state_percent": {"Am 5f": 72, "Cl 3p": 26, "the rest": 2}, "other_spins_edge_below_the_valence_band_top_eV": 0.88, "other_spins_edge_above_the_conduction_band_bottom_eV": 2.21, "top_and_bottom_have_opposite_spins": false}, "ground_state": {"method": "r²SCAN+rVV10", "program": "our DFT code", "energy_above_hull_meV_per_atom": 0, "magnetic_order": "ferromagnetic", "kind_of_order_is_decided_in_this_method": false}, "notes_on_the_results": {"notes": ["Part of Am 6d lies far down, among the s bands, which pull its lower mark down to −14.3 eV, and can pull its centre too, which comes out at −5.40 eV, so neither is given as a value.", "The highest energy at which Cs 5p holds most of the states is −6.44 eV, and the next band begins 2.85 eV above that.", "The remaining notes are on the crystal's structure and ground state.", "The crystal's relaxation began in space group C2/m with 9 atoms in the primitive cell, and didn't keep that symmetry, though it ended within 0.03 Å of some that it had lacked.", "The ground state's moments on americium are the spins alone, without the orbital moments that spin–orbit coupling brings. The real moments on americium, and their order, may be quite different, or they may vanish.", "The starting and relaxed structures are both distorted forms of one more symmetric crystal, but about different axes of it. The given structure, and any values by direction, are those of one domain of that distortion. A mixture of domains, or warmth, could average the distortion out."]}, "run_times": {"this_property": ["Our DFT code, r²SCAN+rVV10 single point with density of states (18 atoms, 48 k-points, 384-point k-mesh for the density of states, spin-polarised): 5.8 min on 16 vCPUs (Intel Xeon)."]}}